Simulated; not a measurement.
{"step": "Rh(CH2CHCH2)(CO)2* → Rh(CH2CHCH2)(CO)* + CO*", "covered_by": "I*, 12 in the cell, or 7.6 a nm²", "face": "MnP-type RhSi(011)", "about": "Part of a network of reactions for the thermal atomic layer deposition of RhSi on itself. The slab was cut from the crystal at rev-vdW-DF2's lattice (a = 5.570, b = 3.107, c = 6.393 Å), and is 7.0 Å thick, with its lowest 50% of atoms held and Si outermost. In rev-vdW-DF2 it had the lowest surface energy of 38 endings of 9 low-index faces that aren't polar, each in its smallest cell, at chemical potentials midway between those of the film's equilibria with its two neighbouring solids. In rev-vdW-DF2's tests of this slab with Cl, CO and an adatom, a finer k-mesh than the energies' moved an energy of adsorption by up to 0.02 eV (1.2%), and more held layers by 0.05 eV (3.8%), where the percentages are of those energies' mean size. The film is taken to be this form of the crystal, though it may grow in another, or be amorphous.", "method": "Plane-wave PAW DFT in our DFT code. rev-vdW-DF2 made the structures and vibrations, from starts that learned potentials proposed, and r²SCAN+rVV10, optB88-vdW and RPBE are single points on those structures. optB88-vdW is close kin to rev-vdW-DF2, so their agreement shows little. RPBE has no dispersion, so it binds large fragments too weakly, to the slab and to each other. A star marks what is adsorbed. Energies are electronic, with no zero-point energy unless they say so. PET-MAD ran with D3 dispersion. The slab is Rh48Si48, with its lowest 48 atoms held, in a cell of 1.58 nm² by 27.5 Å, with a dipole correction. Its k-mesh is 2×2 shifted for structures and 2×2 shifted for energies, which are extrapolated from a Gaussian smearing of 0.2 eV. Each energy had a search for lower electronic states. rev-vdW-DF2's also tested for a magnet, and the other methods have spin only where it found one. In a bond or a structure the slab's atoms are marked (s) and the layer's (l), and z is from the slab's highest atom under the layer alone. Atoms count as bonded within 1.22 times the sum of their covalent radii plus 0.1 Å, and hollows of different stacking aren't told apart. Wavenumbers are with the slab held still, so by the reduced mass the stretch of a bond to one of its atoms is too low, by up to about half where that atom is much the lighter. The layer is held still too, so the stretch of a heavy atom's bond to one of its light atoms can be several times too low. The layer's copies are spectators, and whatever the equation names is added to them. Every structure has that same count, which stay whole on the slab but are arranged anew, and its energy is taken against the layer alone, as its own search arranged it, which needn't be the lowest way. What is added can squeeze the spectators into the rest of a small cell, which can cost more than on a wide face at this coverage. Only a metal atom that is added, bare or in a complex, may bond to spectators, and not if one of its ligands is their like. Any other bond to one counts as another species, and so as another step. Whether such a layer would form, or last at a process's temperature, isn't tested here. Each reactant and product is at its lowest found, in a cell of its own with the whole layer. But Rh(CH2CHCH2)(CO)2* was sought by landing the free molecule, so a lower form may lie behind a barrier. A path may pass through such a form, and the values still count from the given one.", "the_layer_alone_in_rev-vdW-DF2": {"copies_by_their_bonds": {"I to 2 Rh and 1 Si": 8, "I to 1 Si": 4}}, "search": "The learned potential PET-MAD began 18 scans and 40 guesses with the bonds half made, tried tops in 64 further arrangements of the spectators, and refined the lowest. DFT tried 3 of its lowest paths, and a lower one may exist. Moves between sites, of the spectators too, are taken to be faster than the step.", "known_errors": ["Against 15 barriers of small molecules on Ru, Rh, Ir and NiAl, derived from measurements (three are those of functionals that match molecular beams, one of them RPBE), the mean absolute error was 0.41 eV (46% of the mean size) in rev-vdW-DF2, 0.50 (55%) in r²SCAN+rVV10, 0.35 (39%) in optB88-vdW and 0.16 (18%) in RPBE. On average rev-vdW-DF2 put the 7 from the gas 0.56 eV (77%) too low, the 5 splittings on the surface 0.29 eV (31%) too low and the 3 recombinations 0.28 eV (22%) too high. In rev-vdW-DF2, 29 differences between them of over 0.2 eV (0.87 on average) were 58% off, and 86% had the right sign. So rev-vdW-DF2 missed our pass mark (0.2 eV and 25%, with differences under 50% off and 85% right in sign). RPBE met it. Trends between faces are barely tested. No measured case had a halogen, a precursor or a large ligand, or was on Mo or a silicide.", "In all 26 whole reactions that were checked against tabulated enthalpies (of metal halides, carbonyls and RuO₄), all four methods put the way from the gaseous precursor to the film too far uphill, by a mean 1.6 to 1.9 eV a molecule (47% to 57% of the mean size). Their spread doesn't show this error, and how it's shared among the steps is unknown.", "That check is of clean faces. Among spectators only two values were checked, water's binding among O on Ru and CO's barrier to burning among O on Rh (with 0.44 of a layer, against the measured 0.5), and the mean absolute error was 0.18 eV (20% of the mean size) in rev-vdW-DF2, 0.33 (37%) in r²SCAN+rVV10, 0.18 (21%) in optB88-vdW and 0.27 (30%) in RPBE. These are too few for a pass.", "A lower arrangement may exist. A fragment that is no step's reactant has seldom had such a start.", "Of 161 random states and tops on covered faces, a search twice as long from another seed found one lower by over 0.1 eV for 29 (18%), by 1.12 eV at most, and only a higher one for 25. It found one for 1 of the 2 that had none.", "In 14 random cases with no spin in the narrower cells, VASP's r²SCAN+rVV10 gave the saddles' heights over their two ends within 0.008 eV of this program's on average (1.0% of their mean size), and 0.04 eV at worst."], "outcome": "The top is a saddle that was converged on DFT's forces, with a negative curvature along its mode. DFT relaxations from its two sides gave the structures before and after it. Those could stop at 0.05 eV/Å, so either may be a shelf and no true minimum.", "top_above_the_reactants_eV": {"covered": {"rev-vdW-DF2": 1.12, "r²SCAN+rVV10": 1.19, "optB88-vdW": 1.09, "RPBE": 1.17, "range": "0.10 eV, 9% of their mean size (0.10 eV without RPBE)"}, "clean": {"rev-vdW-DF2": 0.5, "r²SCAN+rVV10": 0.57, "optB88-vdW": 0.42, "RPBE": 0.41}}, "top_above_the_free_molecule_eV": {"covered": {"rev-vdW-DF2": 0.54, "r²SCAN+rVV10": 0.48, "optB88-vdW": 0.33, "RPBE": 1.52, "range": "1.19 eV, 166% of their mean size (0.21 eV without RPBE)", "signs": "agree"}, "clean": {"rev-vdW-DF2": -2.33, "r²SCAN+rVV10": -2.58, "optB88-vdW": -2.31, "RPBE": -0.63}}, "rise_of_the_top_from_the_clean_face_eV": {"rev-vdW-DF2": 2.86, "r²SCAN+rVV10": 3.06, "optB88-vdW": 2.64, "RPBE": 2.15, "range": "0.91 eV, 34% of their mean size (0.42 eV without RPBE)", "signs": "agree"}, "rates": {"about": "By transition-state theory, at kT/h over the highest in free energy of the top and the two sides, with no tunnelling, diffusion or count of equivalent paths. Where two fragments meet, a constant is per site, and is to be multiplied by both coverages. The adsorbate's atoms vibrate harmonically on a rigid slab, with imaginary modes and those under 50 cm⁻¹ raised to that, which understates the entropy of what is loosely bound. They leave out the layer's own vibrations and the entropy of its arrangements. The products apart have no energy here, so no rise to them is counted.", "°C": [200, 300, 400], "forward": {"rev-vdW-DF2_zero_point_change_to_the_top_eV": -0.05, "rev-vdW-DF2_prefactor_over_the_top_at_300_°C_per_s": "1.9e+13", "log10_rate_constant_per_s": {"rev-vdW-DF2": [1.8, 3.9, 5.3], "r²SCAN+rVV10": [1.1, 3.3, 4.8], "optB88-vdW": [2.1, 4.1, 5.6], "RPBE": [1.3, 3.5, 5.0], "range": [1.0, 0.8, 0.8], "range_without_RPBE": [1.0, 0.8, 0.8]}}, "from_the_gas": {"about": "Of an ideal gas that is trapped at every collision, and then either leaves or takes this step, on 15 sites a nm². It assumes a free way to where the path begins, which may be a ready hole in the layer, so the real chance may be orders of magnitude lower.", "collisions_per_site_and_s_at_10_Pa": [5700.0, 5200.0, 4800.0], "log10_chance_per_collision_if_the_way_in_is_free": {"rev-vdW-DF2": [-9.9, -8.7, -7.8], "r²SCAN+rVV10": [-9.3, -8.2, -7.4], "optB88-vdW": [-7.7, -6.9, -6.3], "RPBE": [-20.3, -17.3, -15.2], "range": [12.6, 10.4, 8.9], "range_without_RPBE": [2.2, 1.8, 1.5]}}}, "in_rev-vdW-DF2": {"apart": {"Rh(CH2CHCH2)(CO)2*": "it lies clear of the slab"}, "along_the_path": {"before": {"eV_against_the_top_on_the_structures_mesh": -1.07, "parting_Rh1–C10_Å": 1.89, "bonded": "it lies clear of the slab"}, "top": {"eV_against_the_top_on_the_structures_mesh": 0.0, "parting_Rh1–C10_Å": 2.8, "bonded": "it lies clear of the slab; Rh to a spectator's I (×2)"}, "after": {"eV_against_the_top_on_the_structures_mesh": -0.02, "parting_Rh1–C10_Å": 3.51, "bonded": "it lies clear of the slab; Rh to a spectator's I (×2)"}}, "at_the_top": {"bonds_to_the_slab_Å": "none, and the nearest contact is 3.84 Å", "own_bonds_Å": {"Rh1–C2": 2.15, "Rh1–C5": 2.15, "C2–C5": 1.42, "Rh1–C7": 2.25, "C5–C7": 1.41, "C10–O11": 1.14, "Rh1–C12": 1.87, "C12–O13": 1.16}, "bader_charge_e": 0.0, "bader_charges_e": {"Rh1": 0.37, "C2": -0.09, "C5": -0.04, "C7": -0.14, "C10": 1.05, "O11": -1.14, "C12": 0.93, "O13": -1.13}, "work_function_eV": {"the_layer_alone": 4.93, "with_it": 4.86}, "wavenumbers_cm-1": "73i 23 34 42 50 60 83 90 94 111 121 138 185 297 375 395 447 470 499 522 728 779 867 912 945 969 1012 1194 1220 1380 1455 1487 1960 2039 3017 3025 3073 3109 3119", "to_the_nearest_spectators_Å": ["Rh1–I(l) 2.81", "Rh1–I(l) 2.88", "C12–I(l) 3.35"], "structure_Å": "Rh1 0.00 0.00 4.09; C2 -1.75 -0.59 5.18; H3 -2.48 -0.86 4.41; H4 -2.13 0.08 5.95; C5 -0.69 -1.48 5.49; H6 -0.19 -1.41 6.47; C7 -0.10 -2.22 4.45; H8 0.82 -2.77 4.63; H9 -0.72 -2.57 3.62; C10 1.88 0.34 6.13; O11 2.25 1.39 6.38; C12 -0.37 1.81 4.37; O13 -0.69 2.86 4.74; I(l) 2.44 0.11 2.70; I(l) -1.13 -0.24 1.44; I(l) 0.11 3.18 1.36"}}, "notes": ["Rh(CH2CHCH2)(CO)2* is bound differently on the clean face (Rh to 4 Rh and 2 Si; C to 1 Si; C to 1 Rh (×2)), so the two faces' values are of unlike states.", "On the clean face, the Rh–C distance is already 2.80 Å in the minimum before the saddle, which is past what counts as a bond.", "The two faces' tops are bound in unlike ways, so their difference includes a change of path.", "In RPBE the reactant lies above the free molecule at this structure, so barriers and rates from that state mean little there."], "doubts": ["Some of these results are doubtful; see the notes after them."], "notes_on_the_results": {"doubts": ["In rev-vdW-DF2 1 of 5 starts of Rh(CH2CHCH2)(CO)2* didn't stay as they were. The lowest of those bonded to a spectator, or changed or pushed off one, 1.76 eV above the given state."]}, "run_times": ["a search for a fragment's layers with the learned potential PET-MAD (116 atoms): 2,621 s on 16 vCPUs (AMD EPYC).", "anneals by molecular dynamics, and relaxations with a learned potential, and not DFT (108 atoms): 114 s on one shared H100.", "relaxations with a learned potential, and not DFT (108 atoms): 2 s on one shared H100.", "rev-vdW-DF2 relaxation of a slab in our DFT code, 2 runs (108 atoms): 125 to 165 s each on 16 vCPUs (AMD EPYC).", "rev-vdW-DF2 single point on a slab in our DFT code, with a search for lower electronic states, 4 runs (108 to 121 atoms): 70 to 1,383 s each on 16 vCPUs (AMD EPYC, Intel Xeon).", "a search for a fragment's poses with the learned potential PET-MAD (109 atoms): 1,769 s on 16 vCPUs (AMD EPYC).", "a search for a step's saddles with the learned potential PET-MAD, 2 runs (109 to 121 atoms): 2,189 to 2,290 s each on 16 vCPUs (AMD EPYC, Intel Xeon).", "a search for a fragment's poses among spectators with the learned potential PET-MAD (121 atoms): 873 s on 16 vCPUs (AMD EPYC).", "rev-vdW-DF2 search for a saddle and its ends in our DFT code, with the learned potential PET-MAD choosing the steps (121 atoms): 1,875 s on 16 vCPUs (AMD EPYC).", "r²SCAN+rVV10 single point on a slab in our DFT code, with a search for lower electronic states, 2 runs (108 to 121 atoms): 592 to 804 s each on 16 vCPUs (Intel Xeon).", "optB88-vdW single point on a slab in our DFT code, with a search for lower electronic states, 2 runs (108 to 121 atoms): 52 to 100 s each on 16 vCPUs (AMD EPYC, Intel Xeon).", "RPBE single point on a slab in our DFT code, with a search for lower electronic states, 2 runs (108 to 121 atoms): 34 to 58 s each on 16 vCPUs (AMD EPYC, Intel Xeon).", "rev-vdW-DF2 force constants of an adsorbate by finite differences in our DFT code, 3 runs (121 atoms): 1,052 to 2,424 s each on 16 vCPUs (AMD EPYC, Intel Xeon)."]}